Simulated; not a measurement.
{"formula": "TiTaO4", "space_group": "Cmmm", "property": "magnetic ground state among collinear orders", "method": {"name": "r²SCAN", "program": "dft", "known_error": "On oxides and halides that come out as metals without a U in our tests, it told rightly whether a magnet has a net moment or is an antiferromagnet in 25 of 44, and gave moments to 32 of 38 that have no magnetic order. Its competing phases and elements may have used any of our builds. Put on one zero, their energies agreed within 0.13 meV per atom in nine of ten, but about one magnetic run in fifty ended in another state."}, "notes": ["The moments are spins alone, and a site's is that within a sphere whose radius is about 0.4 of its atom's shortest bond.", "The values with spin–orbit coupling rest on a further run, with no atom moved and the spins started along c. All the others leave it out.", "The polarisation is averaged over about 0.1 eV.", "Without a U, r²SCAN can turn an insulating oxide or halide with moments into a metal.", "r²SCAN can give a metal moments that are too large, or that the real one lacks, and can choose the wrong order."], "caution": "Some of these results are doubtful; see the notes after them.", "structure": {"cell": {"a": 6.589, "b": 6.741, "c": 3.033}, "sites": [["Ti", "2a", 0, 0, 0], ["Ta", "2c", 0.5, 0, 0.5], ["O", "4h", 0.1976, 0, 0.5], ["O", "4i", 0, 0.3042, 0]], "relaxed_in": "r²SCAN", "starting_structure": "a calculated one from the Alexandria database"}, "values": {"magnetic_order": "ferromagnetic", "kind_of_order_is_decided_in_this_method": true, "net_moment_μB_per_formula_unit": 0.88, "magnetisation_T": 0.15, "site_moments_μB": {"Ti": 0.49, "Ta": 0.1}, "spin_polarisation_at_fermi_level_percent": 73, "with_spin_orbit": {"sizes_of_spin_moments_μB": {"Ti": 0.48}, "net_spin_moment_μB_per_formula_unit": 0.8}, "without_it_on_the_same_k_points": {"sizes_of_spin_moments_μB": {"Ti": 0.48}, "net_spin_moment_μB_per_formula_unit": 0.8}, "list_of_orders": [{"order": "parallel spins", "energy_meV_per_magnetic_atom": 0}, {"order": "spins opposed in none of the Ti–Ti pairs at 3.03 Å and 1/4 at 4.71 Å", "energy_meV_per_magnetic_atom": 12.4}, {"order": "spins opposed in none of the Ti–Ti pairs at 3.03 Å and half at 4.71 Å", "energy_meV_per_magnetic_atom": 27}, {"order": "spins opposed in half of the Ti–Ti pairs at 3.03 Å and none at 4.71 Å", "energy_meV_per_magnetic_atom": 28}, {"order": "spins opposed in all of the Ti–Ti pairs at 3.03 Å and all at 4.71 Å (0.4 μB on Ti)", "energy_meV_per_magnetic_atom": 81}]}, "ground_state": {"method": "r²SCAN", "program": "dft", "energy_above_hull_meV_per_atom": 30}, "notes_on_the_results": {"notes": ["By their coarse meshes of k-points, the list's energies can be several meV off.", "In r²SCAN+U the crystal comes out antiferromagnetic instead.", "The crystal lies 30 meV per atom above another structure of this formula, one from the Materials Project in space group I4_1md.", "This is the lowest state found from 12 collinear starts. The list's distances and energies, per Ti, are from rougher runs with fewer k-points, on the structure relaxed from parallel spins. With the two compared states relaxed and with the full k-points, the best other state of short period (spins opposed in none of the pairs at 3.03 Å and half at 4.71 Å) lies 24 meV per Ti higher. An order that turns over less often, as with two layers up and two down, or unevenly, as with one spin in four, lies closer to parallel spins, at +11.3 meV per Ti with the full k-points, but isn't counted as the best other state. The list leaves out further states, from +29 up.", "It isn't a half-metal: the minority spin has a gap of 3.10 eV, but the Fermi level lies 0.29 eV above it."]}}